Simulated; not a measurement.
{"material": "amorphous Ge₅₀Zn₄₀Al₁₀ oxide", "nominal_atomic_percent": {"Al": 3.92, "Ge": 19.61, "O": 60.78, "Zn": 15.69}, "how_its_cells_were_made": "The learned potential PET-MAD-S 1.6 cooled 6 melts of about 102 atoms (starting temperature 2900 to 3600 K) at 64 to 80 K/ps, with its pressure corrected to DFT's, to 45% of their starting temperature, and then to 300 K in a few ps. VASP, in r²SCAN+rVV10 without spin, then relaxed each glass's atoms and volume at 0 K. Springs kept the hot anions from pairing. So fast a quench leaves more disorder than a real glass has, and the composition may really crystallise or unmix.", "cell": "Number 5 of 6. One cell's values scatter about the glass's.", "atoms_in_the_cell": {"Al": 4, "Ge": 20, "O": 62, "Zn": 16}, "structure": {"method": "A learned potential's quench, last relaxed in r²SCAN+rVV10 by our DFT code.", "cubic_cell_side_angstrom": 10.77, "positions_angstrom": {"Al": [[9.37, 2.21, 2.81], [4.2, 2.06, 4.88], [1.96, 6.08, 5.0], [7.67, 8.07, 2.21]], "Ge": [[7.2, 7.86, 5.27], [3.83, 6.84, 8.89], [4.51, 7.52, 6.12], [1.08, 2.8, 4.73], [10.11, 10.21, 2.66], [10.05, 3.93, 0.26], [1.68, 8.71, 3.23], [6.44, 0.6, 1.56], [8.46, 7.76, 8.19], [2.46, 8.51, 0.23], [8.04, 2.71, 8.73], [6.87, 10.6, 9.09], [8.1, 6.15, 10.5], [5.7, 5.62, 1.52], [1.94, 2.5, 10.36], [10.11, 8.61, 0.02], [8.96, 0.06, 5.63], [0.78, 6.38, 7.82], [8.26, 3.14, 5.79], [2.93, 10.18, 5.86]], "O": [[2.25, 0.21, 7.25], [6.49, 3.42, 8.82], [4.27, 4.76, 1.03], [7.89, 1.43, 5.88], [3.83, 7.47, 10.52], [4.44, 0.33, 5.85], [10.26, 7.43, 8.39], [0.83, 7.76, 0.35], [10.31, 10.02, 9.8], [9.24, 9.04, 1.58], [3.61, 5.97, 5.75], [10.12, 10.02, 6.59], [6.75, 3.99, 6.02], [4.84, 7.82, 7.85], [0.71, 6.75, 6.1], [9.51, 0.5, 3.97], [2.5, 1.77, 4.41], [0.83, 1.75, 9.21], [6.83, 9.7, 2.54], [8.83, 3.54, 4.19], [5.46, 8.5, 4.88], [5.96, 7.34, 1.77], [5.38, 1.28, 3.72], [4.89, 10.56, 1.19], [7.54, 6.31, 8.7], [1.03, 10.05, 2.06], [6.66, 5.18, 0.1], [7.38, 0.05, 0.03], [5.57, 2.27, 1.04], [10.67, 8.83, 3.84], [7.96, 7.29, 3.8], [9.94, 0.92, 1.59], [8.45, 6.57, 1.45], [2.48, 10.0, 10.1], [1.89, 7.03, 3.59], [9.59, 5.3, 10.08], [0.04, 2.23, 5.99], [3.51, 2.47, 9.52], [0.39, 2.45, 3.17], [7.65, 1.67, 2.4], [4.03, 2.84, 6.5], [4.39, 3.58, 3.85], [9.15, 2.66, 10.13], [2.99, 8.45, 6.1], [1.61, 4.4, 5.02], [1.25, 4.67, 7.93], [8.08, 0.98, 8.48], [2.6, 1.83, 1.11], [3.0, 8.58, 1.92], [8.57, 7.51, 6.41], [9.34, 3.82, 1.81], [6.49, 4.9, 2.96], [9.01, 3.48, 7.45], [6.12, 6.48, 5.97], [8.59, 7.93, 10.13], [7.62, 9.68, 5.28], [4.38, 5.2, 8.55], [2.13, 7.18, 8.57], [5.22, 0.32, 8.91], [2.41, 10.05, 4.17], [7.38, 9.19, 8.19], [1.02, 3.89, 0.16]], "Zn": [[9.3, 0.72, 10.59], [0.3, 2.95, 7.71], [3.87, 3.09, 2.02], [4.04, 1.34, 7.7], [1.07, 10.55, 8.69], [6.31, 5.11, 7.66], [8.46, 5.25, 2.98], [4.9, 8.9, 2.11], [5.16, 3.54, 10.26], [3.15, 4.36, 7.16], [5.44, 4.9, 4.81], [10.35, 8.29, 5.69], [6.28, 2.91, 2.96], [3.96, 0.52, 10.5], [1.78, 1.01, 2.69], [6.0, 10.49, 4.57]]}}, "density": {"method": "The volume that VASP's r²SCAN+rVV10 gave after the learned potential's quench.", "known_error": "It was 4% from the measured density (root mean square) in 45 oxide glasses and dense films.", "g_per_cm3": 4.78}, "thermal_conductivity": {"method": "Calculated by the harmonic theory of Allen and Feldman, in r²SCAN+rVV10 without spin, by our plane-wave PAW DFT code. That relaxed the cell's atoms again at its volume, to 0.003 eV/Å, and found its force constants by perturbation theory, at 500 eV and Γ. They were interpolated to 4×4×4 wavevectors, with the long-ranged forces of the Born charges. A mode's diffusivity sums its couplings to the others by the heat flux, and we gave that sum's delta function a Gaussian's standard deviation of 1.1 meV, which is four spacings of the lower half of the modes. The modes have Bose–Einstein statistics, and the structure is frozen at every temperature. Anharmonicity, the long free paths of sound waves, any electrons' heat and a film's interfaces are left out.", "known_error": "It usually reads low, and it failed its check on films. For about 55 bulk oxide glasses at room temperature, it gave a median 0.8 of the measured value, and 0.65 to 1.1 for eight in ten. About a quarter of those were measured as diffusivities, which we multiplied by our own heat capacities. For 19 oxide and nitride films the median was 0.8 too, but that range was 0.5 to 1.6, and it predicted the changes between one laboratory's films no better than assuming none. In–Zn and In–Ga–Zn oxides read 0.45 to 0.75, and no oxide of Hf or Zr could be checked. Other temperatures are nearly unchecked, and the cold values can be much lower still, as Si₃N₄'s was at 100 K.", "cautions": ["Some of these results are doubtful; see the notes after them."], "at_300_k_w_per_m_k": 0.755, "along_x_y_and_z_at_300_k_w_per_m_k": [0.719, 0.772, 0.775], "by_temperature_w_per_m_k": {"100 K": 0.434, "150 K": 0.566, "200 K": 0.653, "250 K": 0.712, "300 K": 0.755, "400 K": 0.809, "500 K": 0.84, "600 K": 0.859}, "notes_on_the_results": {"cautions": ["In this cell, some interpolated modes away from Γ are imaginary, and are left out.", "In this cell, halving or doubling the Gaussian changes the value at 100 K by 15%."]}}, "dielectric_response": {"method": "Perturbation theory in r²SCAN+rVV10 by our DFT code, on a shifted 2×2×2 mesh, with the ions' part from the harmonic modes at Γ. One soft mode can dominate that part in a cell.", "known_error": "These weren't themselves checked against measurements. In 356 oxide cells both constants were a median 2% above those of a method in VASP, whose static constant erred by about 25% against measured oxides. That one was 1.6 to 1.8 times too high for five of nine films with much La or Zr, and only 0.4 to 0.6 of the four highest measured constants, those of Nb₂O₅, SrTa₂O₆, LaLuO₃ and a bismuth borate.", "electronic_dielectric_constant": 3.41, "static_dielectric_constant": 12.0, "mean_born_charges_e": {"Al": 2.96, "Ge": 3.43, "O": -1.86, "Zn": 2.2}}, "run_times": ["r²SCAN+rVV10 relaxation, perturbation theory with a field and Allen–Feldman sums in our DFT code (102 atoms): 690 s on 16 vCPUs (AMD EPYC)."]}